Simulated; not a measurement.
{"formula": "BaCu2F8", "space_group": "C2", "property": "electric field gradients and quadrupole couplings", "method": {"name": "r²SCAN", "program": "dft", "known_error": "In our tests on 74 crystals, 83 quadrupole couplings of various elements lay typically 10% from the measured ones, and within 25% four times in five, though small ones can be far off."}, "notes": ["The gradients are for atoms at rest. Vzz is the tensor's principal value of largest size. A coupling is the size of eQVzz/h, for the isotope's tabulated quadrupole moment Q (Stone, IAEA, INDC(NDS)-0833, 2021). A site's number counts its element's sites in the structure's order.", "The remaining notes are on the crystal's structure and ground state.", "In our tests on oxides and fluorides of Cu or Ag that is beyond divalent, the gap in r²SCAN was typically 45 to 65% narrower than HSE06's, which may itself be too wide."], "caution": "The crystal's structure or ground state is in some doubt; see the notes after the results.", "values": {"sites": {"Ba": {"Vzz_1e21_V_per_m2": 8.32, "asymmetry": 0.39, "isotope": "137Ba", "quadrupole_coupling_size_MHz": 47.5, "highest_NQR_line_MHz": 24.4}, "Cu1": {"Vzz_1e21_V_per_m2": -25.5, "asymmetry": 0.01, "Vzz_axis": "at 90° to its shortest bond (to F)", "isotope": "63Cu", "quadrupole_coupling_size_MHz": 135, "highest_NQR_line_MHz": 67.7}, "Cu2": {"Vzz_1e21_V_per_m2": -23.2, "asymmetry": 0.02, "Vzz_axis": "along b", "isotope": "63Cu", "quadrupole_coupling_size_MHz": 123, "highest_NQR_line_MHz": 61.7}, "F1": {"Vzz_1e21_V_per_m2": 20.8, "asymmetry": 0.15}, "F2": {"Vzz_1e21_V_per_m2": 20.0, "asymmetry": 0.07}, "F3": {"Vzz_1e21_V_per_m2": 20.8, "asymmetry": 0.11}, "F4": {"Vzz_1e21_V_per_m2": 20.3, "asymmetry": 0.12}}}, "structure": {"cell": {"a": 7.747, "b": 7.661, "c": 6.87, "beta": 123.14}, "sites": [["Ba", "2a", 0, 0, 0], ["Cu", "2b", 0, 0.2176, 0.5], ["Cu", "2b", 0, 0.7172, 0.5], ["F", "4c", -0.0641, 0.7206, 0.2113], ["F", "4c", 0.1285, 0.3803, 0.7123], ["F", "4c", 0.1275, 0.0548, 0.7117], ["F", "4c", 0.235, 0.2106, 0.3934]], "relaxed_in": "r²SCAN", "starting_structure": "a calculated one from the Open Quantum Materials Database"}, "ground_state": {"method": "r²SCAN", "program": "dft", "energy_above_hull_meV_per_atom": 77, "magnetic_order": "none"}, "notes_on_the_results": {"notes": ["By Löwdin's projections, Cu1's d orbitals hold 8.93 electrons, and dxy + dx²−y² − (dxz + dyz)/2 − dz² is −0.88, with z along the axis of Vzz; Cu2's d orbitals hold 8.97 electrons, and dxy + dx²−y² − (dxz + dyz)/2 − dz² is −0.90, with z along the axis of Vzz. These counts move charge from anions to cations, so they compare only between sites with like neighbours, and to about 0.03 electron. A positive imbalance makes Vzz more positive, but uneven p orbitals, which aren't counted, often outweigh it.", "The remaining notes are on the crystal's structure and ground state.", "The crystal's relaxation moved far from the starting structure.", "Another structure of this formula, one built by analogy with a form of BaAu₂F₈, in space group I-4, lies 14 meV per atom below the crystal."]}, "run_times": {"this_property": ["r²SCAN single point with electric field gradients (11 atoms, 245 k-points): 38 s on 4 vCPUs (Intel Xeon).", "r²SCAN single point (11 atoms, 245 k-points): 53 s on 4 vCPUs (Intel Xeon).", "Together these used 6.1 vCPU-minutes."]}}